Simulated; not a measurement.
{"formula": "AgInTeSe", "space_group": "I2_12_12_1", "property": "second-order optical susceptibility", "method": {"name": "r²SCAN perturbation theory to third order, for the electrons at low frequency with the ions held, on the structure from r²SCAN+rVV10", "program": "The DFT code, with our own scripts for the figures over directions", "known_error": "The error of these figures isn't known, since our tests against measurement counted no such run."}, "notes": ["The response has local fields but no excitons, and keeps r²SCAN's own gap, which is about 0.5 eV on its k-mesh, though a mesh can miss the band edges.", "A direction in square brackets is a lattice vector's.", "The values leave out spin–orbit coupling.", "The remaining notes are on the crystal's structure and ground state.", "r²SCAN+rVV10 puts Cu's and Ag's filled d levels too high, so such a compound's gap is typically 0.6 to 1.1 eV too narrow, and can close.", "With spin–orbit coupling a gap in r²SCAN+rVV10 is usually too narrow, so it needn't be nearer the real one than the gap without."], "caution": "Some of these results are doubtful; see the notes after them.", "structure": {"cell": {"a": 6.239, "b": 6.37, "c": 12.242}, "sites": [["Ag", "4c", 0, 0.25, 0.1101], ["In", "4c", 0, 0.25, 0.6203], ["Te", "4a", 0.7618, 0, 0.25], ["Se", "4b", 0.25, 0.9871, 0]], "relaxed_in": "r²SCAN+rVV10", "starting_structure": "a calculated one from the Materials Project"}, "values": {"powder_d_pm_per_V": null, "largest_d_with_pump_and_harmonic_polarised_alike_pm_per_V": null}, "ground_state": {"method": "r²SCAN+rVV10", "program": "dft", "energy_above_hull_meV_per_atom": 11, "magnetic_order": "none"}, "notes_on_the_results": {"notes": ["This run failed a check, so its figures are only in these notes, as calculated, and aren't given as values. In r²SCAN+rVV10 the least direct gap is only 0.46 eV, under our limit of 0.7 eV, below which a response of third order depends strongly on the gap, and may not be converged.", "d = χ⁽²⁾/2 in pm/V, with x, y and z along a, b and c: d₁₄ = +103, and symmetry gives the rest.", "Kurtz and Perry's root mean square over orientations, as for a powder, is 87.1 pm/V. With the pump and its harmonic polarised alike, d reaches 119 pm/V, along [221].", "The electrons' refractive index at low frequency is 3.030 for light polarised along a, 3.000 along b and 3.033 along c. Miller's ratio, the powder's d over the cube of the mean susceptibility of 8.13, is 0.162 pm/V. The run bounds its own numerical error at 0.31 pm/V in an entry of d."]}, "run_times": {"this_property": ["r²SCAN DFPT Raman tensors and χ⁽²⁾ with their ground state (8 atoms, 4×4×4 k-mesh, 7×7×7 k-mesh for the density and further k-points of its own for the field's response): 18 min on 16 vCPUs (AMD EPYC)."]}}